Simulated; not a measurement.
{"formula": "ScHfPt", "space_group": "Pnma", "property": "electric field gradients and quadrupole couplings", "method": {"name": "r²SCAN", "program": "dft", "known_error": "These runs use's own PAW data, which differ from the ground state's."}, "notes": ["The gradients are for atoms at rest. Vzz is the tensor's principal value of largest size. A coupling is the size of eQVzz/h, for the isotope's tabulated quadrupole moment Q (Stone, IAEA, INDC(NDS)-0833, 2021).", "Spin–orbit coupling is left out, which can move the gradients at and beside Hf and Pt. In our tests it moved some heavy elements' by next to nothing, and Bi's in Bi₂Se₃ by over half.", "We haven't compared a gradient at Pt with measurement, so the known error doesn't cover it."], "caution": "Some of these results are doubtful; see the notes after them.", "values": {"sites": {"Sc": {"Vzz_1e21_V_per_m2": -1.88, "asymmetry": 0.04, "isotope": "45Sc", "quadrupole_coupling_size_MHz": 9.99, "highest_NQR_line_MHz": 2.14}, "Hf": {"Vzz_1e21_V_per_m2": 13.9, "asymmetry": 0.23, "isotope": "177Hf", "quadrupole_coupling_size_MHz": 1133, "highest_NQR_line_MHz": 241}, "Pt": {"Vzz_1e21_V_per_m2": 26.4, "asymmetry": 0.2, "Vzz_axis": "at 16° to its shortest bond (to Hf)"}}}, "structure": {"cell": {"a": 6.654, "b": 4.595, "c": 8.03}, "sites": [["Sc", "4c", 0.0143, 0.25, 0.1797], ["Hf", "4c", 0.1512, 0.25, 0.5812], ["Pt", "4c", 0.2566, 0.25, 0.9094]], "relaxed_in": "r²SCAN", "starting_structure": "a guess, made by putting other elements into another crystal's structure, and relaxing or resizing it with learned potentials"}, "ground_state": {"method": "r²SCAN", "program": "dft", "energy_above_hull_meV_per_atom": 0, "magnetic_order": "none"}, "notes_on_the_results": {"notes": ["By Löwdin's projections in the DFT code, Pt's d orbitals hold 8.83 electrons, and dxy + dx²−y² − (dxz + dyz)/2 − dz² is −0.01, with z along the axis of Vzz. These counts move charge from anions to cations, so they compare only between sites with like neighbours, and to about 0.03 electron. A positive imbalance makes Vzz more positive, but uneven p orbitals, which aren't counted, often outweigh it.", "The gradient at Pt is what is left of large parts that cancel.", "At Sc and Hf, a coarser mesh of k-points may change the gradient by up to a quarter, or by 0.04 × 10²¹ V/m² where it is small."]}, "run_times": {"this_property": ["r²SCAN single point with electric field gradients (12 atoms, 756 k-points): 2.6 min on 4 vCPUs (Intel Xeon).", "r²SCAN single point with electric field gradients on a coarser k-mesh as a check (12 atoms, 360 k-points): 48 s on 4 vCPUs (Intel Xeon).", "r²SCAN single point (12 atoms, 360 k-points): 21 s on 16 vCPUs (AMD EPYC).", "Together these used 19 vCPU-minutes."]}}